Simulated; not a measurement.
{"material": "amorphous Si₂Y₂O₇ on 4H-SiC", "family": "amorphous insulators on GaN and silicon carbide", "design": {"channel": "4H-SiC", "host": "Y", "guest": "Si", "share": 0.5, "nitrogen": 0}, "what": "one periodic stack of amorphous Si₂Y₂O₇ and 4H-SiC(0001), with two interfaces", "formula": "Y18C120H24O75Si138", "method": "Quenched from the melt with the learned potential PET-MAD, and partly relaxed in r²SCAN with the channel's inner planes held. The barriers use this stack's line-up, HSE06 edges for the channel, and dielectric-dependent PBE0 edges for the vibrating glass. The channel is two mirrored halves, whose backs are capped with hydrogen and face each other across a gap.", "check_against_measurements": {"summary": "Barriers for holes were compared with 18 photoemission values from three groups, mostly of simple oxides on GaN. A change of insulator within one group's values was 0.63 eV off, against 1.03 eV for predicting no change, but among the metal oxides alone it was hardly better than predicting no change. Barriers for electrons failed the same check (1.6 eV off, no better than no change), and oxynitrides, the interface's own dipole and the other properties are unchecked.", "properties": {"barrier for holes": {"bar": "missed, with an error in a change of 0.63 eV, where 0.5 was allowed and predicting no change gives 1.03", "least_change_taken_as_resolved": "0.65 eV"}}, "failed": {"barrier for electrons": "an error in a change of 1.63 eV, against a bar of 0.50 and 1.60 for predicting no change"}}, "known_limit": "Against 12 measured cases on GaN and SiC, ten of this method's conduction edges were within about 0.8 eV, as often high as low. MgO's was about 3 eV too low, and that of an oxide of Al and Ti 1.5 eV too high. So a change in the barrier for electrons between insulators was no better than predicting none.", "caveats": ["By our own rule, a cell is partly crystallised if its cations' strongest Bragg peak is over half a perfect crystal's. Glassy ones have 0.15 to 0.4 of it, and some lie between.", "The hybrid's gaps of these glasses can miss those of real films by about 2 eV either way. Silica's is 9.9 eV against a measured 8.9 (Afanas'ev and Stesmans, 2000), and MgO's barriers on GaN are 2.3 eV for holes and 0.1 for electrons, against a measured 1.2 and 2.8 (Supardan and colleagues, 2019)."], "against_photoemission": "This very pair wasn't compared. In the check's SiO₂ on 4H-SiC, the insulator's conduction edge over the channel's valence edge is 0.13 eV above one group's measured value, and the barrier for holes is 0.88 eV above one group's measured value. This design may miss by another amount.", "quench_ps": 13.8, "partly_crystallised": false, "strongest_bragg_peak_of_the_cations": 0.199, "barriers_ev": {"electrons": 1.138, "holes": 3.017}, "r2scan_gap_at_one_k_point_ev": 2.929, "largest_force_left_ev_angstrom": 0.067, "structure_from_learned_potential": {"lattice_angstrom": [[9.228, 5.328, 0.0], [-9.228, 5.328, 0.0], [0.0, 0.0, 45.743]], "sites_fractional": [["Si", 0.9978, 0.5053, 0.6009], ["Si", 0.1617, 0.8343, 0.5998], ["Si", 0.9947, 0.0002, 0.598], ["Si", 0.1677, 0.3376, 0.599], ["Si", 0.3343, 0.6713, 0.599], ["Si", 0.3319, 0.1674, 0.5977], ["Si", 0.4966, 0.4991, 0.598], ["Si", 0.6631, 0.8367, 0.5977], ["Si", 0.5005, 0.0063, 0.601], ["Si", 0.6648, 0.335, 0.6004], ["Si", 0.8315, 0.6698, 0.598], ["Si", 0.8316, 0.1697, 0.6008], ["C", 0.165, 0.6691, 0.5859], ["C", 0.331, 0.0005, 0.586], ["C", 0.1638, 0.168, 0.5858], ["C", 0.3323, 0.5024, 0.5847], ["C", 0.499, 0.8387, 0.5857], ["C", 0.4986, 0.3336, 0.5849], ["C", 0.6632, 0.6674, 0.5853], ["C", 0.8309, 0.0033, 0.5848], ["C", 0.6663, 0.1698, 0.5858], ["C", 0.8314, 0.5028, 0.5861], ["C", 0.9976, 0.8352, 0.5846], ["C", 0.0002, 0.3374, 0.587], ["Si", 0.166, 0.6669, 0.5445], ["Si", 0.3332, 0.9999, 0.5444], ["Si", 0.1659, 0.1669, 0.544], ["Si", 0.3328, 0.5003, 0.5438], ["Si", 0.4999, 0.8348, 0.5443], ["Si", 0.5001, 0.333, 0.5439], ["Si", 0.666, 0.6665, 0.5438], ["Si", 0.8327, 0.0009, 0.5439], ["Si", 0.6665, 0.167, 0.5447], ["Si", 0.8332, 0.5003, 0.5445], ["Si", 0.9998, 0.8333, 0.5437], ["Si", 0.0, 0.3344, 0.5448], ["C", 0.1667, 0.5, 0.5304], ["C", 0.3333, 0.8333, 0.5304], ["C", 0.1667, 1.0, 0.5304], ["C", 0.3333, 0.3333, 0.5304], ["C", 0.5, 0.6667, 0.5304], ["C", 0.5, 0.1667, 0.5304], ["C", 0.6667, 0.5, 0.5304], ["C", 0.8333, 0.8333, 0.5304], ["C", 0.6667, 1.0, 0.5304], ["C", 0.8333, 0.3333, 0.5304], ["C", 0.0, 0.6667, 0.5304], ["C", 0.0, 0.1667, 0.5304], ["Si", 0.1667, 0.5, 0.489], ["Si", 0.3333, 0.8333, 0.489], ["Si", 0.1667, 1.0, 0.489], ["Si", 0.3333, 0.3333, 0.489], ["Si", 0.5, 0.6667, 0.489], ["Si", 0.5, 0.1667, 0.489], ["Si", 0.6667, 0.5, 0.489], ["Si", 0.8333, 0.8333, 0.489], ["Si", 0.6667, 1.0, 0.489], ["Si", 0.8333, 0.3333, 0.489], ["Si", 0.0, 0.6667, 0.489], ["Si", 0.0, 0.1667, 0.489], ["C", 0.1667, 0.6667, 0.4752], ["C", 0.3333, 0.0, 0.4752], ["C", 0.1667, 0.1667, 0.4752], ["C", 0.3333, 0.5, 0.4752], ["C", 0.5, 0.8333, 0.4752], ["C", 0.5, 0.3333, 0.4752], ["C", 0.6667, 0.6667, 0.4752], ["C", 0.8333, 0.0, 0.4752], ["C", 0.6667, 0.1667, 0.4752], ["C", 0.8333, 0.5, 0.4752], ["C", 0.0, 0.8333, 0.4752], ["C", 0.0, 0.3333, 0.4752], ["Si", 0.1667, 0.6667, 0.434], ["Si", 0.3333, 0.0, 0.434], ["Si", 0.1667, 0.1667, 0.434], ["Si", 0.3333, 0.5, 0.434], ["Si", 0.5, 0.8333, 0.434], ["Si", 0.5, 0.3333, 0.434], ["Si", 0.6667, 0.6667, 0.434], ["Si", 0.8333, 0.0, 0.434], ["Si", 0.6667, 0.1667, 0.434], ["Si", 0.8333, 0.5, 0.434], ["Si", 0.0, 0.8333, 0.434], ["Si", 0.0, 0.3333, 0.434], ["C", 1.0, 0.5, 0.4203], ["C", 0.1667, 0.8333, 0.4203], ["C", 0.0, 0.0, 0.4203], ["C", 0.1667, 0.3333, 0.4203], ["C", 0.3333, 0.6667, 0.4203], ["C", 0.3333, 0.1667, 0.4203], ["C", 0.5, 0.5, 0.4203], ["C", 0.6667, 0.8333, 0.4203], ["C", 0.5, 1.0, 0.4203], ["C", 0.6667, 0.3333, 0.4203], ["C", 0.8333, 0.6667, 0.4203], ["C", 0.8333, 0.1667, 0.4203], ["Si", 1.0, 0.5, 0.3789], ["Si", 0.1667, 0.8333, 0.3789], ["Si", 0.0, 0.0, 0.3789], ["Si", 0.1667, 0.3333, 0.3789], ["Si", 0.3333, 0.6667, 0.3789], ["Si", 0.3333, 0.1667, 0.3789], ["Si", 0.5, 0.5, 0.3789], ["Si", 0.6667, 0.8333, 0.3789], ["Si", 0.5, 1.0, 0.3789], ["Si", 0.6667, 0.3333, 0.3789], ["Si", 0.8333, 0.6667, 0.3789], ["Si", 0.8333, 0.1667, 0.3789], ["C", 0.1667, 0.6667, 0.3651], ["C", 0.3333, 0.0, 0.3651], ["C", 0.1667, 0.1667, 0.3651], ["C", 0.3333, 0.5, 0.3651], ["C", 0.5, 0.8333, 0.3651], ["C", 0.5, 0.3333, 0.3651], ["C", 0.6667, 0.6667, 0.3651], ["C", 0.8333, 0.0, 0.3651], ["C", 0.6667, 0.1667, 0.3651], ["C", 0.8333, 0.5, 0.3651], ["C", 0.0, 0.8333, 0.3651], ["C", 0.0, 0.3333, 0.3651], ["H", 0.1667, 0.6667, 0.3417], ["H", 0.3333, 0.0, 0.3417], ["H", 0.1667, 0.1667, 0.3417], ["H", 0.3333, 0.5, 0.3417], ["H", 0.5, 0.8333, 0.3417], ["H", 0.5, 0.3333, 0.3417], ["H", 0.6667, 0.6667, 0.3417], ["H", 0.8333, 0.0, 0.3417], ["H", 0.6667, 0.1667, 0.3417], ["H", 0.8333, 0.5, 0.3417], ["H", 0.0, 0.8333, 0.3417], ["H", 0.0, 0.3333, 0.3417], ["Si", 0.9989, 0.5013, 0.0029], ["Si", 0.169, 0.8358, 0.9984], ["Si", 0.0033, 0.0068, 0.9995], ["Si", 0.1695, 0.3395, 0.0031], ["Si", 0.3318, 0.6696, 0.9983], ["Si", 0.3338, 0.1697, 0.0021], ["Si", 0.5001, 0.5037, 0.9995], ["Si", 0.6685, 0.8348, 0.9971], ["Si", 0.5054, 0.0031, 0.9991], ["Si", 0.6706, 0.3398, 0.0012], ["Si", 0.8328, 0.6691, 0.9984], ["Si", 0.8376, 0.1777, 0.0008], ["C", 0.1666, 0.6705, 0.0137], ["C", 0.3362, 0.0023, 0.0127], ["C", 0.1679, 0.1693, 0.0152], ["C", 0.3357, 0.5058, 0.014], ["C", 0.5027, 0.8354, 0.0122], ["C", 0.501, 0.3362, 0.0134], ["C", 0.6678, 0.6706, 0.0131], ["C", 0.8345, 0.0048, 0.0116], ["C", 0.6682, 0.1703, 0.014], ["C", 0.8341, 0.5055, 0.0149], ["C", 0.0021, 0.8379, 0.0118], ["C", 0.0024, 0.3367, 0.0158], ["Si", 0.167, 0.6679, 0.0549], ["Si", 0.3338, 0.9999, 0.0548], ["Si", 0.1666, 0.1665, 0.0559], ["Si", 0.3342, 0.5019, 0.0551], ["Si", 0.5007, 0.8333, 0.0541], ["Si", 0.5003, 0.334, 0.0551], ["Si", 0.6668, 0.6677, 0.0544], ["Si", 0.8331, 0.0003, 0.0543], ["Si", 0.6668, 0.167, 0.0552], ["Si", 0.8332, 0.5015, 0.0555], ["Si", 0.0003, 0.8338, 0.0542], ["Si", 0.0001, 0.3335, 0.0562], ["C", 0.1667, 0.5, 0.0687], ["C", 0.3333, 0.8333, 0.0687], ["C", 0.1667, 1.0, 0.0687], ["C", 0.3333, 0.3333, 0.0687], ["C", 0.5, 0.6667, 0.0687], ["C", 0.5, 0.1667, 0.0687], ["C", 0.6667, 0.5, 0.0687], ["C", 0.8333, 0.8333, 0.0687], ["C", 0.6667, 1.0, 0.0687], ["C", 0.8333, 0.3333, 0.0687], ["C", 0.0, 0.6667, 0.0687], ["C", 0.0, 0.1667, 0.0687], ["Si", 0.1667, 0.5, 0.1101], ["Si", 0.3333, 0.8333, 0.1101], ["Si", 0.1667, 1.0, 0.1101], ["Si", 0.3333, 0.3333, 0.1101], ["Si", 0.5, 0.6667, 0.1101], ["Si", 0.5, 0.1667, 0.1101], ["Si", 0.6667, 0.5, 0.1101], ["Si", 0.8333, 0.8333, 0.1101], ["Si", 0.6667, 1.0, 0.1101], ["Si", 0.8333, 0.3333, 0.1101], ["Si", 0.0, 0.6667, 0.1101], ["Si", 0.0, 0.1667, 0.1101], ["C", 0.1667, 0.6667, 0.1239], ["C", 0.3333, 0.0, 0.1239], ["C", 0.1667, 0.1667, 0.1239], ["C", 0.3333, 0.5, 0.1239], ["C", 0.5, 0.8333, 0.1239], ["C", 0.5, 0.3333, 0.1239], ["C", 0.6667, 0.6667, 0.1239], ["C", 0.8333, 0.0, 0.1239], ["C", 0.6667, 0.1667, 0.1239], ["C", 0.8333, 0.5, 0.1239], ["C", 0.0, 0.8333, 0.1239], ["C", 0.0, 0.3333, 0.1239], ["Si", 0.1667, 0.6667, 0.1651], ["Si", 0.3333, 0.0, 0.1651], ["Si", 0.1667, 0.1667, 0.1651], ["Si", 0.3333, 0.5, 0.1651], ["Si", 0.5, 0.8333, 0.1651], ["Si", 0.5, 0.3333, 0.1651], ["Si", 0.6667, 0.6667, 0.1651], ["Si", 0.8333, 0.0, 0.1651], ["Si", 0.6667, 0.1667, 0.1651], ["Si", 0.8333, 0.5, 0.1651], ["Si", 0.0, 0.8333, 0.1651], ["Si", 0.0, 0.3333, 0.1651], ["C", 1.0, 0.5, 0.1788], ["C", 0.1667, 0.8333, 0.1788], ["C", 0.0, 0.0, 0.1788], ["C", 0.1667, 0.3333, 0.1788], ["C", 0.3333, 0.6667, 0.1788], ["C", 0.3333, 0.1667, 0.1788], ["C", 0.5, 0.5, 0.1788], ["C", 0.6667, 0.8333, 0.1788], ["C", 0.5, 1.0, 0.1788], ["C", 0.6667, 0.3333, 0.1788], ["C", 0.8333, 0.6667, 0.1788], ["C", 0.8333, 0.1667, 0.1788], ["Si", 1.0, 0.5, 0.2202], ["Si", 0.1667, 0.8333, 0.2202], ["Si", 0.0, 0.0, 0.2202], ["Si", 0.1667, 0.3333, 0.2202], ["Si", 0.3333, 0.6667, 0.2202], ["Si", 0.3333, 0.1667, 0.2202], ["Si", 0.5, 0.5, 0.2202], ["Si", 0.6667, 0.8333, 0.2202], ["Si", 0.5, 1.0, 0.2202], ["Si", 0.6667, 0.3333, 0.2202], ["Si", 0.8333, 0.6667, 0.2202], ["Si", 0.8333, 0.1667, 0.2202], ["C", 0.1667, 0.6667, 0.234], ["C", 0.3333, 0.0, 0.234], ["C", 0.1667, 0.1667, 0.234], ["C", 0.3333, 0.5, 0.234], ["C", 0.5, 0.8333, 0.234], ["C", 0.5, 0.3333, 0.234], ["C", 0.6667, 0.6667, 0.234], ["C", 0.8333, 0.0, 0.234], ["C", 0.6667, 0.1667, 0.234], ["C", 0.8333, 0.5, 0.234], ["C", 0.0, 0.8333, 0.234], ["C", 0.0, 0.3333, 0.234], ["H", 0.1667, 0.6667, 0.2574], ["H", 0.3333, 0.0, 0.2574], ["H", 0.1667, 0.1667, 0.2574], ["H", 0.3333, 0.5, 0.2574], ["H", 0.5, 0.8333, 0.2574], ["H", 0.5, 0.3333, 0.2574], ["H", 0.6667, 0.6667, 0.2574], ["H", 0.8333, 0.0, 0.2574], ["H", 0.6667, 0.1667, 0.2574], ["H", 0.8333, 0.5, 0.2574], ["H", 0.0, 0.8333, 0.2574], ["H", 0.0, 0.3333, 0.2574], ["Y", 0.2636, 0.7228, 0.7304], ["Si", 0.5016, 0.1599, 0.8497], ["O", 0.2697, 0.5545, 0.7057], ["O", 0.6677, 0.9391, 0.83], ["O", 0.499, 0.4995, 0.9643], ["O", 0.0478, 0.5428, 0.7432], ["O", 0.5058, 0.2786, 0.8735], ["O", 0.3419, 0.6707, 0.6341], ["O", 0.0269, 0.0407, 0.9629], ["O", 0.1537, 0.361, 0.7622], ["O", 0.2688, 0.8469, 0.8993], ["Si", 0.5272, 0.4491, 0.8736], ["O", 0.3339, 0.8414, 0.7773], ["Y", 0.5669, 0.3055, 0.7769], ["O", 0.6367, 0.8949, 0.8909], ["O", 0.1408, 0.7472, 0.8451], ["Si", 0.0181, 0.1515, 0.8727], ["O", 0.4465, 0.6478, 0.7852], ["O", 0.1328, 0.5144, 0.8161], ["O", 0.5529, 0.6196, 0.7315], ["O", 0.1699, 0.3263, 0.9674], ["O", 0.1042, 0.8604, 0.7925], ["Y", 0.9642, 0.3833, 0.7793], ["O", 0.6849, 0.5366, 0.8892], ["O", 0.1255, 0.9723, 0.6917], ["O", 0.427, 0.4641, 0.8991], ["O", 0.1951, 0.3433, 0.636], ["Si", 0.8425, 0.0439, 0.8176], ["O", 0.9517, 0.9267, 0.7393], ["O", 0.0606, 0.0288, 0.8681], ["Si", 0.1127, 0.9939, 0.7258], ["O", 0.5109, 0.008, 0.963], ["O", 0.6577, 0.5632, 0.7806], ["O", 0.7138, 0.2206, 0.9215], ["O", 0.6006, 0.0991, 0.8654], ["O", 0.9694, 0.9807, 0.6339], ["O", 0.8801, 0.46, 0.6939], ["O", 0.3387, 0.0996, 0.788], ["Y", 0.1409, 0.6245, 0.933], ["Y", 0.972, 0.7082, 0.6763], ["Si", 0.5889, 0.9361, 0.8614], ["O", 0.8327, 0.6965, 0.6345], ["O", 0.9006, 0.4756, 0.9213], ["Y", 0.3462, 0.4253, 0.7213], ["O", 0.1503, 0.8385, 0.6354], ["Si", 0.8925, 0.5083, 0.7284], ["O", 0.9096, 0.9411, 0.8103], ["O", 0.6777, 0.8355, 0.6339], ["O", 0.7798, 0.3904, 0.7519], ["O", 0.5814, 0.2407, 0.8209], ["Si", 0.5881, 0.055, 0.7227], ["Y", 0.3108, 0.4693, 0.8158], ["O", 0.842, 0.2076, 0.9649], ["Y", 0.5668, 0.9228, 0.7816], ["Si", 0.173, 0.1907, 0.9529], ["O", 0.1755, 0.3123, 0.8689], ["Si", 0.339, 0.3321, 0.6479], ["O", 0.3269, 0.1806, 0.6346], ["O", 0.4821, 0.4825, 0.8428], ["O", 0.5167, 0.8779, 0.7297], ["O", 0.1823, 0.8417, 0.962], ["Y", 0.1803, 0.5529, 0.6636], ["O", 0.9471, 0.4819, 0.8572], ["O", 0.6649, 0.3388, 0.6356], ["Si", 0.8225, 0.3473, 0.9471], ["O", 0.9226, 0.1541, 0.8445], ["Y", 0.7358, 0.8721, 0.7186], ["O", 0.8218, 0.8178, 0.6805], ["Y", 0.1371, 0.0207, 0.8259], ["O", 0.3927, 0.3659, 0.7685], ["O", 0.2107, 0.9251, 0.7405], ["O", 0.309, 0.1653, 0.9648], ["O", 0.9351, 0.1454, 0.9022], ["O", 0.9332, 0.5693, 0.8031], ["Si", 0.2574, 0.9383, 0.7754], ["O", 0.8184, 0.1296, 0.7909], ["O", 0.4775, 0.4745, 0.6339], ["O", 0.4966, 0.0181, 0.6364], ["O", 0.9955, 0.5149, 0.6366], ["O", 0.1966, 0.4847, 0.9122], ["Y", 0.6538, 0.6346, 0.9348], ["O", 0.6901, 0.3501, 0.9656], ["Si", 0.5757, 0.6436, 0.7669], ["Y", 0.7707, 0.3752, 0.8841], ["O", 0.1937, 0.1619, 0.7395], ["O", 0.345, 0.3226, 0.6821], ["O", 0.5757, 0.111, 0.7552], ["O", 0.6783, 0.8375, 0.9606], ["O", 0.8945, 0.6617, 0.7275], ["Y", 0.7293, 0.238, 0.6672], ["O", 0.3135, 0.6667, 0.9635], ["O", 0.9815, 0.4774, 0.9676], ["O", 0.1789, 0.2222, 0.8046], ["O", 0.7006, 0.8198, 0.7671], ["O", 0.2145, 0.2299, 0.9192], ["Y", 0.7471, 0.0356, 0.9288], ["O", 0.4169, 0.8258, 0.8536], ["O", 0.3347, 0.0185, 0.8509], ["O", 0.5146, 0.1007, 0.6968], ["O", 0.8322, 0.1734, 0.636], ["Si", 0.8218, 0.8411, 0.6462], ["Y", 0.3189, 0.9877, 0.6661], ["Si", 0.2839, 0.8499, 0.8639], ["O", 0.8246, 0.6672, 0.9631], ["Si", 0.2489, 0.3801, 0.9008], ["O", 0.7469, 0.0919, 0.71], ["Y", 0.3531, 0.0096, 0.9366], ["Si", 0.2166, 0.2541, 0.7701], ["O", 0.1931, 0.7503, 0.6872], ["Y", 0.8851, 0.748, 0.7755], ["Si", 0.0359, 0.5815, 0.8304]]}, "structure_after_r2scan": {"lattice_angstrom": [[9.228, 5.328, 0.0], [-9.228, 5.328, 0.0], [0.0, 0.0, 45.743]], "sites_fractional": [["Si", 0.9994, 0.5041, 0.6009], ["Si", 0.1617, 0.8303, 0.5994], ["Si", 0.9949, 0.9962, 0.5983], ["Si", 0.1692, 0.3331, 0.5987], ["Si", 0.3334, 0.6674, 0.5994], ["Si", 0.3325, 0.1633, 0.5974], ["Si", 0.4971, 0.4954, 0.5982], ["Si", 0.665, 0.8331, 0.5983], ["Si", 0.5018, 0.0033, 0.6009], ["Si", 0.666, 0.3321, 0.6005], ["Si", 0.8321, 0.6661, 0.5973], ["Si", 0.8331, 0.1664, 0.6005], ["C", 0.1658, 0.6665, 0.5856], ["C", 0.3318, 0.9972, 0.586], ["C", 0.164, 0.164, 0.5857], ["C", 0.3331, 0.4998, 0.585], ["C", 0.5, 0.8352, 0.5863], ["C", 0.4995, 0.3307, 0.5849], ["C", 0.6634, 0.6641, 0.5853], ["C", 0.8316, 0.0002, 0.585], ["C", 0.6674, 0.1671, 0.5858], ["C", 0.8323, 0.4996, 0.586], ["C", 0.9983, 0.8325, 0.5844], ["C", 0.0018, 0.3354, 0.5873], ["Si", 0.1662, 0.6664, 0.5445], ["Si", 0.3334, 0.9993, 0.5444], ["Si", 0.1657, 0.166, 0.544], ["Si", 0.333, 0.5, 0.544], ["Si", 0.5002, 0.8342, 0.5445], ["Si", 0.5004, 0.3327, 0.5439], ["Si", 0.6656, 0.6658, 0.5439], ["Si", 0.8327, 0.0003, 0.544], ["Si", 0.6666, 0.1665, 0.5447], ["Si", 0.8333, 0.4997, 0.5444], ["Si", 0.9999, 0.8331, 0.5437], ["Si", 0.0005, 0.3342, 0.5449], ["C", 0.1667, 0.5, 0.5304], ["C", 0.3333, 0.8333, 0.5304], ["C", 0.1667, 1.0, 0.5304], ["C", 0.3333, 0.3333, 0.5304], ["C", 0.5, 0.6667, 0.5304], ["C", 0.5, 0.1667, 0.5304], ["C", 0.6667, 0.5, 0.5304], ["C", 0.8333, 0.8333, 0.5304], ["C", 0.6667, 1.0, 0.5304], ["C", 0.8333, 0.3333, 0.5304], ["C", 0.0, 0.6667, 0.5304], ["C", 0.0, 0.1667, 0.5304], ["Si", 0.1667, 0.5, 0.489], ["Si", 0.3333, 0.8333, 0.489], ["Si", 0.1667, 1.0, 0.489], ["Si", 0.3333, 0.3333, 0.489], ["Si", 0.5, 0.6667, 0.489], ["Si", 0.5, 0.1667, 0.489], ["Si", 0.6667, 0.5, 0.489], ["Si", 0.8333, 0.8333, 0.489], ["Si", 0.6667, 1.0, 0.489], ["Si", 0.8333, 0.3333, 0.489], ["Si", 0.0, 0.6667, 0.489], ["Si", 0.0, 0.1667, 0.489], ["C", 0.1667, 0.6667, 0.4752], ["C", 0.3333, 0.0, 0.4752], ["C", 0.1667, 0.1667, 0.4752], ["C", 0.3333, 0.5, 0.4752], ["C", 0.5, 0.8333, 0.4752], ["C", 0.5, 0.3333, 0.4752], ["C", 0.6667, 0.6667, 0.4752], ["C", 0.8333, 0.0, 0.4752], ["C", 0.6667, 0.1667, 0.4752], ["C", 0.8333, 0.5, 0.4752], ["C", 0.0, 0.8333, 0.4752], ["C", 0.0, 0.3333, 0.4752], ["Si", 0.1667, 0.6667, 0.434], ["Si", 0.3333, 0.0, 0.434], ["Si", 0.1667, 0.1667, 0.434], ["Si", 0.3333, 0.5, 0.434], ["Si", 0.5, 0.8333, 0.434], ["Si", 0.5, 0.3333, 0.434], ["Si", 0.6667, 0.6667, 0.434], ["Si", 0.8333, 0.0, 0.434], ["Si", 0.6667, 0.1667, 0.434], ["Si", 0.8333, 0.5, 0.434], ["Si", 0.0, 0.8333, 0.434], ["Si", 0.0, 0.3333, 0.434], ["C", 1.0, 0.5, 0.4203], ["C", 0.1667, 0.8333, 0.4203], ["C", 0.0, 0.0, 0.4203], ["C", 0.1667, 0.3333, 0.4203], ["C", 0.3333, 0.6667, 0.4203], ["C", 0.3333, 0.1667, 0.4203], ["C", 0.5, 0.5, 0.4203], ["C", 0.6667, 0.8333, 0.4203], ["C", 0.5, 1.0, 0.4203], ["C", 0.6667, 0.3333, 0.4203], ["C", 0.8333, 0.6667, 0.4203], ["C", 0.8333, 0.1667, 0.4203], ["Si", 1.0, 0.5, 0.3789], ["Si", 0.1667, 0.8333, 0.3789], ["Si", 0.0, 0.0, 0.3789], ["Si", 0.1667, 0.3333, 0.3789], ["Si", 0.3333, 0.6667, 0.3789], ["Si", 0.3333, 0.1667, 0.3789], ["Si", 0.5, 0.5, 0.3789], ["Si", 0.6667, 0.8333, 0.3789], ["Si", 0.5, 1.0, 0.3789], ["Si", 0.6667, 0.3333, 0.3789], ["Si", 0.8333, 0.6667, 0.3789], ["Si", 0.8333, 0.1667, 0.3789], ["C", 0.1667, 0.6667, 0.3651], ["C", 0.3333, 0.0, 0.3651], ["C", 0.1667, 0.1667, 0.3651], ["C", 0.3333, 0.5, 0.3651], ["C", 0.5, 0.8333, 0.3651], ["C", 0.5, 0.3333, 0.3651], ["C", 0.6667, 0.6667, 0.3651], ["C", 0.8333, 0.0, 0.3651], ["C", 0.6667, 0.1667, 0.3651], ["C", 0.8333, 0.5, 0.3651], ["C", 0.0, 0.8333, 0.3651], ["C", 0.0, 0.3333, 0.3651], ["H", 0.1667, 0.6667, 0.3417], ["H", 0.3333, 0.0, 0.3417], ["H", 0.1667, 0.1667, 0.3417], ["H", 0.3333, 0.5, 0.3417], ["H", 0.5, 0.8333, 0.3417], ["H", 0.5, 0.3333, 0.3417], ["H", 0.6667, 0.6667, 0.3417], ["H", 0.8333, 0.0, 0.3417], ["H", 0.6667, 0.1667, 0.3417], ["H", 0.8333, 0.5, 0.3417], ["H", 0.0, 0.8333, 0.3417], ["H", 0.0, 0.3333, 0.3417], ["Si", 0.9975, 0.4972, 0.0027], ["Si", 0.1669, 0.8311, 0.9983], ["Si", 0.0014, 0.0028, 0.9997], ["Si", 0.1687, 0.3361, 0.0028], ["Si", 0.3312, 0.6656, 0.9985], ["Si", 0.3326, 0.1655, 0.0019], ["Si", 0.4994, 0.5002, 0.9991], ["Si", 0.6668, 0.8307, 0.9974], ["Si", 0.5031, 0.9997, 0.9992], ["Si", 0.6704, 0.336, 0.0006], ["Si", 0.8314, 0.6653, 0.998], ["Si", 0.8366, 0.1726, 0.0012], ["C", 0.1656, 0.6666, 0.0136], ["C", 0.3341, 0.9986, 0.0129], ["C", 0.167, 0.1663, 0.015], ["C", 0.3351, 0.5021, 0.0139], ["C", 0.5013, 0.8325, 0.0122], ["C", 0.5006, 0.3328, 0.0129], ["C", 0.6668, 0.6669, 0.013], ["C", 0.8332, 0.0009, 0.012], ["C", 0.6673, 0.1671, 0.0139], ["C", 0.8332, 0.5023, 0.0146], ["C", 0.0005, 0.8343, 0.0116], ["C", 0.0019, 0.3334, 0.0157], ["Si", 0.1665, 0.667, 0.0548], ["Si", 0.3334, 0.9992, 0.0547], ["Si", 0.1665, 0.1662, 0.0558], ["Si", 0.3342, 0.5012, 0.055], ["Si", 0.5004, 0.8327, 0.0541], ["Si", 0.5004, 0.3334, 0.0548], ["Si", 0.6665, 0.6668, 0.0543], ["Si", 0.8328, 0.9996, 0.0544], ["Si", 0.6665, 0.1664, 0.0551], ["Si", 0.833, 0.5009, 0.0553], ["Si", 0.9999, 0.8331, 0.0541], ["Si", 0.0002, 0.3332, 0.0561], ["C", 0.1667, 0.5, 0.0687], ["C", 0.3333, 0.8333, 0.0687], ["C", 0.1667, 1.0, 0.0687], ["C", 0.3333, 0.3333, 0.0687], ["C", 0.5, 0.6667, 0.0687], ["C", 0.5, 0.1667, 0.0687], ["C", 0.6667, 0.5, 0.0687], ["C", 0.8333, 0.8333, 0.0687], ["C", 0.6667, 1.0, 0.0687], ["C", 0.8333, 0.3333, 0.0687], ["C", 0.0, 0.6667, 0.0687], ["C", 0.0, 0.1667, 0.0687], ["Si", 0.1667, 0.5, 0.1101], ["Si", 0.3333, 0.8333, 0.1101], ["Si", 0.1667, 1.0, 0.1101], ["Si", 0.3333, 0.3333, 0.1101], ["Si", 0.5, 0.6667, 0.1101], ["Si", 0.5, 0.1667, 0.1101], ["Si", 0.6667, 0.5, 0.1101], ["Si", 0.8333, 0.8333, 0.1101], ["Si", 0.6667, 1.0, 0.1101], ["Si", 0.8333, 0.3333, 0.1101], ["Si", 0.0, 0.6667, 0.1101], ["Si", 0.0, 0.1667, 0.1101], ["C", 0.1667, 0.6667, 0.1239], ["C", 0.3333, 0.0, 0.1239], ["C", 0.1667, 0.1667, 0.1239], ["C", 0.3333, 0.5, 0.1239], ["C", 0.5, 0.8333, 0.1239], ["C", 0.5, 0.3333, 0.1239], ["C", 0.6667, 0.6667, 0.1239], ["C", 0.8333, 0.0, 0.1239], ["C", 0.6667, 0.1667, 0.1239], ["C", 0.8333, 0.5, 0.1239], ["C", 0.0, 0.8333, 0.1239], ["C", 0.0, 0.3333, 0.1239], ["Si", 0.1667, 0.6667, 0.1651], ["Si", 0.3333, 0.0, 0.1651], ["Si", 0.1667, 0.1667, 0.1651], ["Si", 0.3333, 0.5, 0.1651], ["Si", 0.5, 0.8333, 0.1651], ["Si", 0.5, 0.3333, 0.1651], ["Si", 0.6667, 0.6667, 0.1651], ["Si", 0.8333, 0.0, 0.1651], ["Si", 0.6667, 0.1667, 0.1651], ["Si", 0.8333, 0.5, 0.1651], ["Si", 0.0, 0.8333, 0.1651], ["Si", 0.0, 0.3333, 0.1651], ["C", 1.0, 0.5, 0.1788], ["C", 0.1667, 0.8333, 0.1788], ["C", 0.0, 0.0, 0.1788], ["C", 0.1667, 0.3333, 0.1788], ["C", 0.3333, 0.6667, 0.1788], ["C", 0.3333, 0.1667, 0.1788], ["C", 0.5, 0.5, 0.1788], ["C", 0.6667, 0.8333, 0.1788], ["C", 0.5, 1.0, 0.1788], ["C", 0.6667, 0.3333, 0.1788], ["C", 0.8333, 0.6667, 0.1788], ["C", 0.8333, 0.1667, 0.1788], ["Si", 1.0, 0.5, 0.2202], ["Si", 0.1667, 0.8333, 0.2202], ["Si", 0.0, 0.0, 0.2202], ["Si", 0.1667, 0.3333, 0.2202], ["Si", 0.3333, 0.6667, 0.2202], ["Si", 0.3333, 0.1667, 0.2202], ["Si", 0.5, 0.5, 0.2202], ["Si", 0.6667, 0.8333, 0.2202], ["Si", 0.5, 1.0, 0.2202], ["Si", 0.6667, 0.3333, 0.2202], ["Si", 0.8333, 0.6667, 0.2202], ["Si", 0.8333, 0.1667, 0.2202], ["C", 0.1667, 0.6667, 0.234], ["C", 0.3333, 0.0, 0.234], ["C", 0.1667, 0.1667, 0.234], ["C", 0.3333, 0.5, 0.234], ["C", 0.5, 0.8333, 0.234], ["C", 0.5, 0.3333, 0.234], ["C", 0.6667, 0.6667, 0.234], ["C", 0.8333, 0.0, 0.234], ["C", 0.6667, 0.1667, 0.234], ["C", 0.8333, 0.5, 0.234], ["C", 0.0, 0.8333, 0.234], ["C", 0.0, 0.3333, 0.234], ["H", 0.1667, 0.6667, 0.2574], ["H", 0.3333, 0.0, 0.2574], ["H", 0.1667, 0.1667, 0.2574], ["H", 0.3333, 0.5, 0.2574], ["H", 0.5, 0.8333, 0.2574], ["H", 0.5, 0.3333, 0.2574], ["H", 0.6667, 0.6667, 0.2574], ["H", 0.8333, 0.0, 0.2574], ["H", 0.6667, 0.1667, 0.2574], ["H", 0.8333, 0.5, 0.2574], ["H", 0.0, 0.8333, 0.2574], ["H", 0.0, 0.3333, 0.2574], ["Y", 0.2579, 0.6894, 0.73], ["Si", 0.5011, 0.1175, 0.8516], ["O", 0.2726, 0.528, 0.705], ["O", 0.6657, 0.8977, 0.8321], ["O", 0.4994, 0.4969, 0.9638], ["O", 0.0431, 0.4986, 0.7414], ["O", 0.5002, 0.2355, 0.8751], ["O", 0.3338, 0.6634, 0.6346], ["O", 0.0224, 0.0354, 0.963], ["O", 0.151, 0.3185, 0.7606], ["O", 0.2634, 0.8182, 0.8999], ["Si", 0.5257, 0.4086, 0.8737], ["O", 0.3303, 0.8006, 0.7782], ["Y", 0.5664, 0.2665, 0.7786], ["O", 0.6449, 0.8567, 0.8931], ["O", 0.1434, 0.7011, 0.8458], ["Si", 0.0202, 0.1284, 0.873], ["O", 0.447, 0.6077, 0.7865], ["O", 0.1327, 0.4731, 0.8142], ["O", 0.553, 0.5826, 0.7327], ["O", 0.1696, 0.321, 0.9669], ["O", 0.1045, 0.8249, 0.7948], ["Y", 0.9625, 0.3406, 0.7779], ["O", 0.684, 0.5002, 0.8884], ["O", 0.1259, 0.9404, 0.6926], ["O", 0.428, 0.437, 0.8976], ["O", 0.1972, 0.334, 0.636], ["Si", 0.8387, 0.002, 0.8187], ["O", 0.9513, 0.8894, 0.7405], ["O", 0.0693, 0.0092, 0.8701], ["Si", 0.111, 0.9551, 0.7268], ["O", 0.5039, 0.0036, 0.9632], ["O", 0.6591, 0.5241, 0.7814], ["O", 0.712, 0.2024, 0.9221], ["O", 0.5972, 0.0547, 0.8679], ["O", 0.9702, 0.9729, 0.6343], ["O", 0.8694, 0.4226, 0.6931], ["O", 0.3393, 0.0627, 0.7884], ["Y", 0.1442, 0.6084, 0.933], ["Y", 0.9652, 0.6696, 0.6738], ["Si", 0.5896, 0.8936, 0.8639], ["O", 0.8336, 0.6873, 0.6338], ["O", 0.907, 0.453, 0.92], ["Y", 0.3435, 0.3963, 0.7221], ["O", 0.1484, 0.8287, 0.6349], ["Si", 0.8869, 0.4691, 0.7278], ["O", 0.907, 0.8995, 0.8124], ["O", 0.682, 0.8283, 0.6345], ["O", 0.7761, 0.3506, 0.7516], ["O", 0.583, 0.1985, 0.8228], ["Si", 0.5848, 0.016, 0.7236], ["Y", 0.3099, 0.4278, 0.8164], ["O", 0.8432, 0.1983, 0.965], ["Y", 0.5633, 0.8816, 0.7824], ["Si", 0.1704, 0.1832, 0.953], ["O", 0.1746, 0.2914, 0.8682], ["Si", 0.3415, 0.3213, 0.6478], ["O", 0.3282, 0.1715, 0.6341], ["O", 0.4814, 0.432, 0.8419], ["O", 0.5125, 0.8384, 0.7305], ["O", 0.1781, 0.8324, 0.962], ["Y", 0.1772, 0.5224, 0.6632], ["O", 0.9417, 0.435, 0.8545], ["O", 0.6676, 0.3317, 0.6358], ["Si", 0.8225, 0.3342, 0.947], ["O", 0.9242, 0.1195, 0.8441], ["Y", 0.7357, 0.8371, 0.72], ["O", 0.8244, 0.7978, 0.6807], ["Y", 0.1345, 0.9866, 0.8273], ["O", 0.392, 0.329, 0.7695], ["O", 0.2031, 0.8815, 0.742], ["O", 0.3054, 0.1559, 0.9646], ["O", 0.9334, 0.1274, 0.9015], ["O", 0.9388, 0.5349, 0.8015], ["Si", 0.2553, 0.8992, 0.7769], ["O", 0.8112, 0.0823, 0.7913], ["O", 0.4776, 0.4671, 0.6341], ["O", 0.5016, 0.0158, 0.6366], ["O", 0.0004, 0.5175, 0.6369], ["O", 0.2094, 0.4785, 0.91], ["Y", 0.653, 0.6264, 0.9339], ["O", 0.6916, 0.3431, 0.9649], ["Si", 0.5766, 0.6047, 0.7681], ["Y", 0.7734, 0.3455, 0.8836], ["O", 0.1976, 0.1225, 0.74], ["O", 0.346, 0.3056, 0.6819], ["O", 0.573, 0.0708, 0.7563], ["O", 0.6776, 0.8307, 0.9611], ["O", 0.8916, 0.6237, 0.7279], ["Y", 0.7088, 0.2045, 0.6657], ["O", 0.3151, 0.6598, 0.9636], ["O", 0.9797, 0.4705, 0.9675], ["O", 0.1739, 0.1825, 0.8043], ["O", 0.7003, 0.7806, 0.7685], ["O", 0.2097, 0.2164, 0.9192], ["Y", 0.7494, 0.021, 0.9294], ["O", 0.4169, 0.7813, 0.8571], ["O", 0.335, 0.9752, 0.8507], ["O", 0.5069, 0.0599, 0.6982], ["O", 0.8351, 0.1673, 0.6358], ["Si", 0.8256, 0.8311, 0.6468], ["Y", 0.3126, 0.9563, 0.6664], ["Si", 0.2829, 0.8086, 0.8649], ["O", 0.8219, 0.661, 0.9626], ["Si", 0.251, 0.3641, 0.8998], ["O", 0.7428, 0.0521, 0.7111], ["Y", 0.3448, 0.9947, 0.936], ["Si", 0.2166, 0.2152, 0.77], ["O", 0.186, 0.7175, 0.6867], ["Y", 0.8869, 0.7071, 0.7761], ["Si", 0.038, 0.5407, 0.8291]]}, "definitions": "The barrier for holes is the channel's valence edge less the insulator's, and that for electrons is the insulator's conduction edge less the channel's. By our own rule, the glass's valence edge passes over one filled level for every 20 anions, which in oxides usually puts it 0.2 to 0.7 eV under the highest, and with nitrogen can put it further. Its conduction edge passes over up to as many empty levels that are spread over fewer than ten atoms.", "run_times": ["r²SCAN and HSE06 on the channel's crystal (8 atoms): 8 s on 16 vCPUs (Intel Xeon).", "melt, quench and vibrations of the glass with PET-MAD, 6 runs (110 atoms): 1,613 to 2,934 s each on 4 vCPUs (AMD EPYC).", "r²SCAN relaxation of the glass in the DFT code, 6 runs (110 atoms): 93 to 789 s each on 16 vCPUs (AMD EPYC, Intel Xeon).", "levels of the glass in the DFT code, once with HSE06 and twice with dielectric-dependent PBE0, 6 runs (110 atoms): 239 to 396 s each on 16 vCPUs (AMD EPYC, Intel Xeon).", "melt and quench of the insulator on the channel with PET-MAD, 10 runs (279 atoms): 650 to 1,751 s each on 16 vCPUs (AMD EPYC, Intel Xeon).", "r²SCAN relaxation of the stack in the DFT code, 10 runs (375 atoms): 175 to 555 s each on 16 vCPUs (AMD EPYC, Intel Xeon)."]}